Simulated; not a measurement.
{"formula": "TaVIr2Si2", "space_group": "Pm", "property": "relaxed structure and formation energy", "method": {"name": "r²SCAN", "program": "dft", "known_error": "On alloys and other crystals with few anions or none in our tests, it missed measured formation enthalpies by 0.05 eV per atom and volumes by 1.5% on average. Its competing phases and elements may have used any of our builds. Put on one zero, their energies agreed within 0.13 meV per atom in nine of ten, but about one magnetic run in fifty ended in another state."}, "notes": ["A learned potential took the relaxation's first steps, and DFT finished it. No distortion of lower symmetry was looked for, except any that an order of spins or orbitals brings, so the crystal may be unstable against one.", "The values with spin–orbit coupling rest on a further run, with no atom moved. All the others leave it out.", "The hull is built from a list of measured and predicted phases of these elements, in the same method. Most of those were relaxed by a learned potential and then loosely by DFT, which in a few left the potential's cell as it was.", "In our tests the cohesive energies of 22 transition metals missed by 0.4 eV per atom on average, and a compound carries its elements' errors in proportion.", "A label such as Ta1 counts that element's sites, in the structure's order.", "Our list of phases has no other structure of this formula, so none was compared.", "In an intermetallic compound, boride, carbide or silicide of a transition metal, the gap in r²SCAN can be too wide as well as too narrow."], "caution": "Some of these results are doubtful; see the notes after them.", "structure": {"cell": {"a": 8.229, "b": 4.117, "c": 12.339, "beta": 109.47}, "sites": [["Ta", "1a", 0, 0, 0], ["Ta", "1a", 0.2512, 0, 0.496], ["Ta", "1a", 0.5031, 0, 0.999], ["Ta", "1b", 0.1232, 0.5, 0.7456], ["V", "1a", 0.7473, 0, 0.4945], ["V", "1b", 0.3777, 0.5, 0.249], ["V", "1b", 0.6258, 0.5, 0.7445], ["V", "1b", 0.8754, 0.5, 0.2501], ["Ir", "1a", 0.1876, 0, 0.8736], ["Ir", "1a", 0.4416, 0, 0.3695], ["Ir", "1a", 0.6867, 0, 0.8673], ["Ir", "1a", 0.9323, 0, 0.3715], ["Ir", "1b", 0.0654, 0.5, 0.1298], ["Ir", "1b", 0.32, 0.5, 0.6236], ["Ir", "1b", 0.5672, 0.5, 0.1282], ["Ir", "1b", 0.8053, 0.5, 0.6169], ["Si", "1a", 0.1264, 0, 0.2506], ["Si", "1a", 0.3782, 0, 0.7472], ["Si", "1a", 0.627, 0, 0.2488], ["Si", "1a", 0.8697, 0, 0.742], ["Si", "1b", 0.2526, 0.5, 0.0027], ["Si", "1b", 0.5011, 0.5, 0.4931], ["Si", "1b", 0.7511, 0.5, 0.9975], ["Si", "1b", 0.9958, 0.5, 0.4951]], "relaxed_in": "r²SCAN", "before_relaxation": {"source": "a calculated one from the Open Quantum Materials Database", "space_group": "Pm", "cell": {"a": 8.268, "b": 4.136, "c": 12.398, "beta": 109.46}, "sites": [["Ta", "1a", 0, 0, 0], ["Ta", "1a", 0.2508, 0, 0.4957], ["Ta", "1a", 0.5032, 0, 0.9991], ["Ta", "1b", 0.123, 0.5, 0.7453], ["V", "1a", 0.7476, 0, 0.4947], ["V", "1b", 0.3776, 0.5, 0.2492], ["V", "1b", 0.6259, 0.5, 0.7447], ["V", "1b", 0.8756, 0.5, 0.25], ["Ir", "1a", 0.1876, 0, 0.8734], ["Ir", "1a", 0.4419, 0, 0.3694], ["Ir", "1a", 0.6866, 0, 0.8671], ["Ir", "1a", 0.932, 0, 0.3711], ["Ir", "1b", 0.0656, 0.5, 0.1301], ["Ir", "1b", 0.3205, 0.5, 0.6237], ["Ir", "1b", 0.5675, 0.5, 0.1287], ["Ir", "1b", 0.8051, 0.5, 0.6171], ["Si", "1a", 0.1266, 0, 0.2506], ["Si", "1a", 0.3786, 0, 0.7471], ["Si", "1a", 0.6272, 0, 0.2491], ["Si", "1a", 0.8692, 0, 0.7419], ["Si", "1b", 0.2528, 0.5, 0.0029], ["Si", "1b", 0.5015, 0.5, 0.4931], ["Si", "1b", 0.7511, 0.5, 0.9976], ["Si", "1b", 0.995, 0.5, 0.4948]]}}, "values": {"formation_energy_eV_per_atom": -0.772, "energy_above_hull_meV_per_atom": 67, "cohesive_energy_eV_per_atom": 6.81, "band_gap_eV": 0.5, "gap_is_direct": false, "least_direct_gap_eV": 0.63, "density_g_per_cm3": 11.33, "volume_Å3_per_atom": 16.42, "magnetic_order": "none", "formation_energy_with_spin_orbit_eV_per_atom": -0.775, "band_gap_with_spin_orbit_eV": 0.48, "least_direct_gap_with_spin_orbit_eV": 0.6, "dimensions_of_bonding": 3, "is_polar": true, "nearest_neighbours_Å": {"Ir–Si": 2.46, "V–Ir": 2.46, "Ta–Ir": 2.53}, "neighbours": {"Ta1, Ta2, Ta3 and Ta4": "4 Ir at 2.53 to 2.57 Å and 6 Si at 2.85 to 3.00 Å", "V1, V2, V3 and V4": "4 Ir at 2.46 to 2.51 Å and 6 Si at 2.84 to 2.94 Å", "Ir1": "4 Ta (1 at 2.53 and 3 at 2.54 Å) and 4 Si (3 at 2.55 and 1 at 2.58 Å)", "Ir2, Ir4 and Ir8": "4 Si at 2.46 to 2.52 Å, 3 V at 2.47 to 2.50 Å and 1 Ta at 2.55 to 2.57 Å", "Ir3, Ir5 and Ir7": "4 Si at 2.48 to 2.56 Å, 2 V at 2.48 to 2.51 Å and 2 Ta at 2.55 to 2.56 Å", "Ir6": "1 V at 2.46 Å, 4 Si (2 at 2.51, 1 at 2.53 and 1 at 2.61 Å) and 3 Ta (2 at 2.54 and 1 at 2.55 Å)", "Si1 and Si6": "4 Ir at 2.46 to 2.53 Å, 2 Ta at 2.85 to 2.92 Å and 4 V at 2.84 to 2.92 Å", "Si2": "4 Ir (1 at 2.48, 2 at 2.51 and 1 at 2.55 Å), 2 V at 2.90 Å and 4 Ta (1 at 2.92 and 3 at 2.93 Å)", "Si3": "4 Ir (2 at 2.46 and 2 at 2.49 Å), 5 V (1 at 2.86, 2 at 2.90 and 2 at 2.91 Å) and 1 Ta at 2.91 Å", "Si4 and Si8": "4 Ir at 2.49 to 2.61 Å, 3 V at 2.85 to 2.90 Å and 3 Ta at 2.91 to 3.00 Å", "Si5": "4 Ir (2 at 2.54 and 2 at 2.55 Å), 1 V at 2.86 Å and 5 Ta (4 at 2.92 and 1 at 2.99 Å)", "Si7": "4 Ir (1 at 2.55 and 3 at 2.56 Å), 4 Ta at 2.90 Å and 2 V at 2.94 Å"}, "lowest_mixture_of_other_formulas": [{"formula": "TaIrSi", "space_group": "Pnma", "share_of_atoms": 0.5, "formation_energy_eV_per_atom": -0.88, "structure_is_from": "the Materials Project"}, {"formula": "VIrSi", "space_group": "Pnma", "share_of_atoms": 0.5, "formation_energy_eV_per_atom": -0.799, "structure_is_by_analogy": true}], "energy_above_that_mixture_meV_per_atom": 67}, "notes_on_the_results": {"notes": ["With a gap as narrow as this crystal's, r²SCAN can put the wrong valley lowest, as it does in Ge.", "The formation energy is relative to bcc Ta, bcc V, fcc Ir and diamond Si.", "No moments survive from a start with parallel spins.", "The band gap is indirect, from the zone-boundary point k = (0, 0.5, 0) to the zone-boundary point k = (0, 0.5, 0.5). At their nearest, the two edges' k-points lie 0.27 Å⁻¹ apart. The least direct gap lies at the zone-boundary point k = (0, 0.5, 0.5). Here k is in the reciprocal axes of the conventional cell."]}, "run_times": {"relaxation_and_ground_state": ["The learned potential PET-OMat, first guess at the structure, which DFT may not use (24 atoms): 9 s on 4 vCPUs (AMD EPYC).", "r²SCAN single point, 2 runs (24 atoms): 19 s (36 k-points) and 97 s (24 k-points, spin-polarised) on 4 vCPUs.", "r²SCAN single point, 2 runs (24 atoms): 22 s (120 k-points) and 34 s (144 k-points) on 16 vCPUs.", "r²SCAN relaxation (24 atoms, 48 k-points, 4 steps): 29 s on 16 vCPUs (Intel Xeon).", "r²SCAN single point with band energies, 2 runs (24 atoms, 60 k-points): 27 s (bands at 15 k-points) and 2.2 min (bands at 118 k-points) on 16 vCPUs.", "r²SCAN+SOC single point with band energies (24 atoms, 36 k-points, bands at 11 k-points): 75 s on 16 vCPUs (Intel Xeon).", "Together these used 94 vCPU-minutes."]}}